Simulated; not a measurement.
{"formula": "CdCrO4", "space_group": "Cmcm", "property": "relaxed structure and formation energy", "method": {"name": "r²SCAN", "program": "dft", "known_error": "On oxides and halides in our tests, it missed measured formation enthalpies by 0.07 eV per atom and volumes by 1% on average. Its competing phases and elements may have used any of our builds. Put on one zero, their energies agreed within 0.13 meV per atom in nine of ten, but about one magnetic run in fifty ended in another state."}, "notes": ["A learned potential took the relaxation's first steps, and DFT finished it. No distortion of lower symmetry was looked for, except any that an order of spins or orbitals brings, so the crystal may be unstable against one.", "The hull is built from a list of measured and predicted phases of these elements, in the same method. Most of those were relaxed by a learned potential and then loosely by DFT, which in a few left the potential's cell as it was.", "In our tests the cohesive energies of 22 transition metals missed by 0.4 eV per atom on average, and a compound carries its elements' errors in proportion.", "A label such as O1 counts that element's sites, in the structure's order.", "The formation energy is relative to hcp Cd, antiferromagnetic bcc Cr and O₂ molecules.", "The gap in r²SCAN is typically 20 to 30% too narrow, by our tests."], "values": {"formation_energy_eV_per_atom": -1.711, "energy_above_hull_meV_per_atom": 0, "cohesive_energy_eV_per_atom": 4.36, "band_gap_eV": 2.45, "gap_is_direct": true, "least_direct_gap_eV": 2.45, "density_g_per_cm3": 4.41, "volume_Å3_per_atom": 14.33, "magnetic_order": "none", "dimensions_of_bonding": 3, "is_polar": false, "nearest_neighbours_Å": {"Cr–O": 1.61, "Cd–O": 2.26}, "neighbours": {"Cd": "6 O (2 at 2.26 and 4 at 2.29 Å) [CdO₆ octahedron, angles 79 to 101°]", "Cr": "4 O (2 at 1.61 and 2 at 1.68 Å) [CrO₄ tetrahedron]", "O1": "1 Cr at 1.61 Å and 1 Cd at 2.26 Å (Cr–O–Cd 135°)", "O2": "1 Cr at 1.68 Å and 2 Cd at 2.29 Å"}, "shortest_distances_of_other_pairs_Å": {"Cd–Cd": 3.48, "Cd–Cr": 3.54}, "lowest_mixture_of_other_formulas": [{"formula": "Cd2Cr2O7", "space_group": "P-1", "share_of_atoms": 0.917, "formation_energy_eV_per_atom": -1.745, "structure_is_by_analogy": true}, {"formula": "O2", "space_group": "C2/m", "share_of_atoms": 0.083, "formation_energy_eV_per_atom": -0.028, "structure_is_from": "the Materials Project"}], "energy_above_that_mixture_meV_per_atom": -109}, "measured": ["Measured: density 4.5 g/cm³ (orthorhombic, 298 K).", "Measured: volume 14.29 Å³/atom (diffraction)."], "structure": {"cell": {"a": 5.678, "b": 8.697, "c": 6.963}, "sites": [["Cd", "4a", 0, 0, 0], ["Cr", "4c", 0, 0.361, 0.25], ["O", "8f", 0, 0.2555, 0.0596], ["O", "8g", 0.2424, 0.4709, 0.25]], "relaxed_in": "r²SCAN", "before_relaxation": {"source": "a calculated one from the Materials Project", "space_group": "Cmcm", "cell": {"a": 5.691, "b": 8.716, "c": 6.977}, "sites": [["Cd", "4a", 0, 0, 0], ["Cr", "4c", 0, 0.3612, 0.25], ["O", "8f", 0, 0.2555, 0.0586], ["O", "8g", 0.2424, 0.4712, 0.25]]}}, "notes_on_the_results": {"notes": ["Through its 6 O, Cd shares edges with 2 Cd, and corners with 6 Cr. Through its 4 O, Cr shares corners with 6 Cd.", "Another structure of this formula, one built by analogy with a form of HgCrO₄, in space group P2_1/c, lies 13 meV per atom above the crystal.", "The relaxed crystal is itself among the listed phases, one from the Materials Project, and the Materials Project or the COD lists a sample in its space group.", "No moments survive from a start with parallel spins.", "The band gap is direct, at the zone-boundary point k = (0, 1, 0). Here k is in the reciprocal axes of the conventional cell."]}, "run_times": {"relaxation_and_ground_state": ["r²SCAN single point, 2 runs (12 atoms): 10 s (48 k-points, spin-polarised) and 12 s (240 k-points) on 4 vCPUs (AMD EPYC).", "r²SCAN relaxation (12 atoms, 48 k-points, 8 steps): 9 s on 4 vCPUs (AMD EPYC).", "r²SCAN single point with band energies, 3 runs (12 atoms, 48 k-points): from 5 s (bands at 10 k-points) to 12 s (bands at 79 k-points) on 4 vCPUs, summing to 22 s.", "Together these used 3.5 vCPU-minutes."]}}